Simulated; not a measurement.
{"formula": "MnO2", "space_group": "Pnma", "property": "altermagnetism and spin splitting", "method": {"name": "r²SCAN+U (U = 1.7 eV on Mn)", "program": "dft", "known_error": "Its classing of a given order agreed with a second analysis for all 137 antiferromagnets in our tests, and r²SCAN overstated the largest splitting by 40% in the one metal that we set against photoemission (Yang et al., arXiv:2405.12575)."}, "notes": ["A mean splitting is over a k-mesh with points where symmetry allows no splitting, which in our tests made it typically 5% too low, and can hide most of a small one.", "The remaining notes are on the crystal's structure and ground state.", "In our tests on oxides, the gap in r²SCAN with a U missed measured ones by 0.5 eV on average, and was about as often too wide as too narrow.", "r²SCAN+U can choose the wrong magnetic order, or give one to a crystal that really has none."], "values": {"is_altermagnet": true, "largest_spin_moment_within_a_sphere_μB": 2.59, "wave_type": "d", "mean_splitting_in_the_top_1_eV_of_filled_states_eV": 0.028, "mean_splitting_in_the_bottom_1_eV_of_empty_states_eV": 0.024, "largest_splitting_in_those_filled_states_eV": 0.235, "is_clearly_below_other_sorts_of_order": true, "best_other_order_less_best_altermagnet_meV_per_magnetic_atom": 3.5}, "measured": ["Measured on MnO2 (rutile, P42/mnm): ordered moment 2.34 μB (for Mn, neutron scattering).", "Measured on MnO2 (P42/mnm): ordered moment 2.34 μB (for Mn)."], "structure": {"cell": {"a": 9.24, "b": 2.863, "c": 4.52}, "sites": [["Mn", "4c", 0.1347, 0.25, 0.0285], ["O", "4c", 0.28, 0.25, 0.3211], ["O", "4c", 0.4655, 0.25, 0.7145]], "relaxed_in": "r²SCAN+U (U = 1.7 eV on Mn)", "starting_structure": "a measured one from the Crystallography Open Database"}, "ground_state": {"method": "r²SCAN+U", "program": "dft", "energy_above_hull_meV_per_atom": 0, "magnetic_order": "antiferromagnetic"}, "notes_on_the_results": {"notes": ["In the calculated order, spins are parallel out to 2.88 Å, and opposed in all of the Mn–Mn pairs at 3.42 Å and in none at 4.52 Å. The real crystal's pattern can be another.", "It is an altermagnet, of d-wave type. No translation or inversion takes one spin's atoms to the other's, but a twofold screw rotation does. So the two spins' bands are split, with a sign that changes across two surfaces through Γ. Of the orders that were searched, the best that isn't an altermagnet lies 7.1 meV per Mn higher. That compares the best order of each sort on the structure and k-points of the search's rougher runs, and so leaves out what each gains by relaxing. An order that alternates from cell to cell is no altermagnet. For each of the 7 distinct ways to double the cell, the one that is most like this order was also run, with no atom moved from this order's own relaxed structure. The lowest of those, which alternates across the (100) planes, lies 3.5 meV per Mn higher. One more start in a doubled cell had only some of the spins alternate. Its cell and atoms were relaxed, after which its last run ends ferrimagnetic, and lies 17 meV per Mn higher. The energy that is given for the best other order counts the lowest of the doubled cells too.", "The splittings leave out spin–orbit coupling, and are between each band and the same band of the other spin at its k-point. The largest splitting found in the top 1 eV of the filled states is 0.23 eV, between −0.59 and −0.36 eV from the valence top, at a point near k = (0.25, 0, 0.25). Bands are paired in order of energy, which understates a splitting where they cross. Here k is in the reciprocal axes of the conventional cell."]}, "run_times": {"this_property": ["r²SCAN+U single point, 9 runs (spin-polarised): from 18 s (12 atoms, 192 k-points) to 2.1 min (24 atoms, 96 k-points) on 4 vCPUs (Intel Xeon), summing to 12 min.", "r²SCAN+U relaxation (24 atoms, 40 k-points, spin-polarised, 9 steps): 1.9 min on 4 vCPUs (Intel Xeon).", "Together these used 54 vCPU-minutes."]}}